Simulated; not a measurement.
{"formula": "Zr3FeZn2", "space_group": "Cmmm", "property": "magnetic ground state among collinear orders", "method": {"name": "r²SCAN", "program": "dft", "known_error": "On metals of V to Ni other than oxides and halides in our tests, it told rightly whether a magnet has a net moment or is an antiferromagnet in 82 of 96, made strong magnets' net moments 14% too large on average, and gave moments to 13 of 22 that have no magnetic order. Its competing phases and elements may have used any of our builds. Put on one zero, their energies agreed within 0.13 meV per atom in nine of ten, but about one magnetic run in fifty ended in another state."}, "notes": ["The moments are spins alone, and a site's is that within a sphere whose radius is about 0.4 of its atom's shortest bond.", "A label such as Zr1 counts that element's sites, in the structure's order.", "The polarisation is averaged over about 0.1 eV.", "Moments that are too large can reverse the polarisation's sign, as they do in iron.", "r²SCAN puts the magnetic metals Cr, Fe and Co too low in energy beside many of their compounds, so one that has been made can seem unstable, most of all where that element is among its competing phases.", "In our tests r²SCAN made most magnetic metals' net moments too large, a few by over half. A weak moment can be several times too large, and even a large one may not be real."], "caution": "Some of these results are doubtful; see the notes after them.", "values": {"magnetic_order": "ferrimagnetic", "kind_of_order_is_decided_in_this_method": true, "net_moment_μB_per_formula_unit": 0.15, "magnetisation_T": 0.017, "site_moments_μB": {"Zr1": -0.25, "Zr2": -0.33, "Fe": 1.89}, "spin_polarisation_at_fermi_level_percent": 52, "list_of_orders": [{"order": "parallel spins on Fe", "energy_meV_per_magnetic_atom": 0}, {"order": "spins opposed in none of the Fe–Fe pairs at 3.39 Å, none at 4.52 Å and half at 6.59 Å", "energy_meV_per_magnetic_atom": 12.7}, {"order": "spins opposed in none of the Fe–Fe pairs at 3.39 Å, none at 4.52 Å and all at 6.59 Å", "energy_meV_per_magnetic_atom": 33}, {"order": "spins opposed in none of the Fe–Fe pairs at 3.39 Å, all at 4.52 Å and all at 6.59 Å", "energy_meV_per_magnetic_atom": 37}, {"order": "spins opposed in all of the Fe–Fe pairs at 3.39 Å, none at 4.52 Å and none at 6.59 Å", "energy_meV_per_magnetic_atom": 138}]}, "structure": {"cell": {"a": 4.664, "b": 13.963, "c": 6.589}, "sites": [["Zr", "4k", 0, 0, 0.244], ["Zr", "8n", 0, 0.3293, 0.2395], ["Fe", "4i", 0, 0.1618, 0], ["Zn", "2b", 0.5, 0, 0], ["Zn", "2c", 0.5, 0, 0.5], ["Zn", "4j", 0, 0.1639, 0.5]], "relaxed_in": "r²SCAN", "starting_structure": "a calculated one from the Alexandria database"}, "ground_state": {"method": "r²SCAN", "program": "dft", "energy_above_hull_meV_per_atom": 46}, "notes_on_the_results": {"notes": ["By their coarse meshes of k-points, the list's energies can be several meV off.", "Another structure of this formula, one from Alexandria in space group P4/mmm, lies 14 meV per atom below the crystal.", "The sites' moments are largely cancelled by an opposed spin that is spread over the other atoms and between them.", "This is the lowest state found from 20 collinear starts. The list's distances and energies, per Fe, are from rougher runs with fewer k-points, on the structure relaxed from parallel spins. With the two compared states relaxed and with the full k-points, the best other state of short period whose large spins aren't parallel (spins opposed in none of the pairs at 3.39 Å, none at 4.52 Å and all at 6.59 Å) lies 29 meV per Fe higher. An order that turns over less often, as with two layers up and two down, or unevenly, as with one spin in four, lies closer to parallel spins, at +11.8 meV per Fe with the full k-points, but isn't counted as the best other state. The list leaves out further states, from +38 up."]}}